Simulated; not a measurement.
{"step": "Cu(hfac)(cod)* → Cu(cyclo[CH2CH2CHCHCH2CHCHCH])(hfac)* + H*", "covered_by": "C2H5*, 7 in the cell, or 3.8 a nm²", "abbreviations": {"cod": "1,5-cyclooctadiene, C8H12", "hfac": "hexafluoroacetylacetonate, C5HO2F6"}, "face": "θ-CuAl₂(001)", "about": "Part of a network of reactions for the thermal atomic layer deposition of CuAl2 on itself. The slab was cut from the crystal at rev-vdW-DF2's lattice (a = 6.044, c = 4.870 Å), and is 7.1 Å thick, with its lowest 55% of atoms held and Al outermost. In rev-vdW-DF2 it had the lowest surface energy of 29 endings of 9 low-index faces that aren't polar, each in its smallest cell, at chemical potentials midway between those of the film's equilibria with its two neighbouring solids. In rev-vdW-DF2's tests of this slab with Cl, CO and an adatom, a finer k-mesh than the energies' moved an energy of adsorption by up to 0.07 eV (5.8%), a wider cell (where the site was the same) by 0.02 eV (1.8%), and more held layers by 0.10 eV (8.0%), where the percentages are of those energies' mean size. The film is taken to be this form of the crystal, though it may grow in another, or be amorphous.", "method": "Plane-wave PAW DFT in our DFT code. rev-vdW-DF2 made the structures and vibrations, from starts that learned potentials proposed, and r²SCAN+rVV10, optB88-vdW and RPBE are single points on those structures. optB88-vdW is close kin to rev-vdW-DF2, so their agreement shows little. RPBE has no dispersion, so it binds large fragments too weakly, to the slab and to each other. A star marks what is adsorbed. Energies are electronic, with no zero-point energy unless they say so. PET-MAD ran with D3 dispersion. The slab is Al80Cu30, with its lowest 60 atoms held, in a cell of 1.83 nm² by 27.5 Å, with a dipole correction. Its k-mesh is 2×2 shifted for structures and 3×3 for energies, which are extrapolated from a Gaussian smearing of 0.2 eV. Each energy had a search for lower electronic states. rev-vdW-DF2's also tested for a magnet, and the other methods have spin only where it found one. In a bond or a structure the slab's atoms are marked (s) and the layer's (l), and z is from the slab's highest atom under the layer alone. Atoms count as bonded within 1.22 times the sum of their covalent radii plus 0.1 Å, and hollows of different stacking aren't told apart. Wavenumbers are with the slab held still, so by the reduced mass the stretch of a bond to one of its atoms is too low, by up to about half where that atom is much the lighter. The layer is held still too, so the stretch of a heavy atom's bond to one of its light atoms can be several times too low. The layer's copies are spectators, and whatever the equation names is added to them. Every structure has that same count, which stay whole on the slab but are arranged anew, and its energy is taken against the layer alone, as its own search arranged it, which needn't be the lowest way. What is added can squeeze the spectators into the rest of a small cell, which can cost more than on a wide face at this coverage. Only a metal atom that is added, bare or in a complex, may bond to spectators, and not if one of its ligands is their like. Any other bond to one counts as another species, and so as another step. Whether such a layer would form, or last at a process's temperature, isn't tested here. Each reactant and product is at its lowest found, in a cell of its own with the whole layer. But Cu(hfac)(cod)* was sought by landing the free molecule, so a lower form may lie behind a barrier. A path may pass through such a form, and the values still count from the given one.", "the_layer_alone_in_rev-vdW-DF2": {"copies_by_their_bonds": {"C to 1 Al": 7}}, "search": "The learned potential PET-MAD began 18 scans and 40 guesses with the bonds half made, tried tops in 64 further arrangements of the spectators, and refined the lowest. DFT tried 2 of its lowest paths, and a lower one may exist. Moves between sites, of the spectators too, are taken to be faster than the step.", "known_errors": ["Against 15 barriers of small molecules on Ru, Rh, Ir and NiAl, derived from measurements (three are those of functionals that match molecular beams, one of them RPBE), the mean absolute error was 0.41 eV (46% of the mean size) in rev-vdW-DF2, 0.50 (55%) in r²SCAN+rVV10, 0.35 (39%) in optB88-vdW and 0.16 (18%) in RPBE. On average rev-vdW-DF2 put the 7 from the gas 0.56 eV (77%) too low, the 5 splittings on the surface 0.29 eV (31%) too low and the 3 recombinations 0.28 eV (22%) too high. In rev-vdW-DF2, 29 differences between them of over 0.2 eV (0.87 on average) were 58% off, and 86% had the right sign. So rev-vdW-DF2 missed our pass mark (0.2 eV and 25%, with differences under 50% off and 85% right in sign). RPBE met it. Trends between faces are barely tested. No measured case had a halogen, a precursor or a large ligand, or was on Mo or a silicide.", "In all 26 whole reactions that were checked against tabulated enthalpies (of metal halides, carbonyls and RuO₄), all four methods put the way from the gaseous precursor to the film too far uphill, by a mean 1.6 to 1.9 eV a molecule (47% to 57% of the mean size). Their spread doesn't show this error, and how it's shared among the steps is unknown.", "That check is of clean faces. Among spectators only two values were checked, water's binding among O on Ru and CO's barrier to burning among O on Rh (with 0.44 of a layer, against the measured 0.5), and the mean absolute error was 0.18 eV (20% of the mean size) in rev-vdW-DF2, 0.33 (37%) in r²SCAN+rVV10, 0.18 (21%) in optB88-vdW and 0.27 (30%) in RPBE. These are too few for a pass.", "A lower arrangement may exist. A fragment that is no step's reactant has seldom had such a start.", "Of 161 random states and tops on covered faces, a search twice as long from another seed found one lower by over 0.1 eV for 29 (18%), by 1.12 eV at most, and only a higher one for 25. It found one for 1 of the 2 that had none.", "In 14 random cases with no spin in the narrower cells, VASP's r²SCAN+rVV10 gave the saddles' heights over their two ends within 0.008 eV of this program's on average (1.0% of their mean size), and 0.04 eV at worst."], "outcome": "The top is a saddle that was converged on DFT's forces, with a negative curvature along its mode. DFT relaxations from its two sides gave the structures before and after it. Those could stop at 0.05 eV/Å, so either may be a shelf and no true minimum.", "top_above_the_reactants_eV": {"covered": {"r²SCAN+rVV10": 1.8, "optB88-vdW": 1.32}}, "top_above_the_free_molecule_eV": {"covered": {"rev-vdW-DF2": -0.87, "r²SCAN+rVV10": -1.21, "optB88-vdW": -1.38, "RPBE": 2.7, "range": "4.08 eV, 265% of their mean size (0.51 eV without RPBE)", "signs": "differ, but only by RPBE's"}, "clean": {"r²SCAN+rVV10": -1.77, "optB88-vdW": -2.22, "RPBE": 0.27}}, "rise_of_the_top_from_the_clean_face_eV": {"r²SCAN+rVV10": 0.55, "optB88-vdW": 0.84, "RPBE": 2.43, "signs": "agree"}, "entrance": {"about": "A rough estimate of what it costs to get through the layer. PET-MAD pressed the molecule through the layer onto the slab and lifted it off in several ways, and DFT relaxed only the highest point of the lowest one or two, with the height of its centre held and springs that keep its bonds from stretching far, which can raise it. A point whose layer then moved by over 0.8 Å is passed over, so the easiest way in may be lower. It lay 2.7 Å from the slab. That is no saddle, it includes any rearranging of the layer, and the factor has no entropy. In rev-vdW-DF2 it takes 0.6 eV/Å to hold it there, so it's on a steep slope, and the top lies elsewhere. The layer moved by up to 0.4 Å in that relaxation, so a point further in may lie higher.", "above_the_free_molecule_eV": {"r²SCAN+rVV10": 0.05, "optB88-vdW": 0.07, "RPBE": 2.85, "signs": "agree"}, "°C": [200, 300, 400], "log10_Boltzmann_factor": {"rev-vdW-DF2": [-4.4, -3.6, -3.1], "r²SCAN+rVV10": [-0.6, -0.5, -0.4], "optB88-vdW": [-0.8, -0.6, -0.5], "RPBE": [-30.4, -25.1, -21.4], "range": [29.8, 24.6, 21.0], "range_without_RPBE": [3.8, 3.1, 2.7]}}, "rates": {"about": "By transition-state theory, at kT/h over the highest in free energy of the top and the two sides, with no tunnelling, diffusion or count of equivalent paths. Where two fragments meet, a constant is per site, and is to be multiplied by both coverages. The adsorbate's atoms vibrate harmonically on a rigid slab, with imaginary modes and those under 50 cm⁻¹ raised to that, which understates the entropy of what is loosely bound. They leave out the layer's own vibrations and the entropy of its arrangements. The products apart have no energy here, so no rise to them is counted.", "°C": [200, 300, 400], "forward": {"rev-vdW-DF2_zero_point_change_to_the_top_eV": -0.22, "rev-vdW-DF2_prefactor_over_the_top_at_300_°C_per_s": "9.0e+12", "log10_rate_constant_per_s": {"rev-vdW-DF2": [0.0, 2.4, 4.0], "r²SCAN+rVV10": [-3.9, -0.9, 1.2], "optB88-vdW": [1.2, 3.3, 4.8], "RPBE": [0.0, 2.3, 4.0], "range": [5.1, 4.2, 3.6], "range_without_RPBE": [5.1, 4.2, 3.6]}}, "from_the_gas": {"about": "Of an ideal gas that is trapped at every collision, and then either leaves or takes this step, on 15 sites a nm². It assumes a free way to where the path begins, which may be a ready hole in the layer, so the real chance may be orders of magnitude lower, as by the entrance's factor.", "collisions_per_site_and_s_at_10_Pa": [4100.0, 3800.0, 3500.0], "log10_chance_per_collision_if_the_way_in_is_free": {"rev-vdW-DF2": [0.0, 0.0, -0.1], "r²SCAN+rVV10": [0.0, 0.0, 0.0], "optB88-vdW": [0.0, 0.0, 0.0], "RPBE": [-34.4, -29.5, -26.1], "range": [34.4, 29.5, 26.1], "range_without_RPBE": [0.0, 0.0, 0.1]}}}, "in_rev-vdW-DF2": {"apart": {"Cu(hfac)(cod)*": "Cu to 2 Al; O to 1 Al (×2); C to 1 Al"}, "along_the_path": {"before": {"eV_against_the_top_on_the_structures_mesh": -1.5, "parting_C6–H8_Å": 1.1, "bonded": "Cu to 3 Al; O to 1 Al (×2); C to 1 Al"}, "top": {"eV_against_the_top_on_the_structures_mesh": 0.0, "parting_C6–H8_Å": 1.85, "bonded": "Cu to 3 Al; H to 1 Al; O to 1 Al (×2); C to 1 Al"}, "after": {"eV_against_the_top_on_the_structures_mesh": -0.32, "parting_C6–H8_Å": 2.98, "bonded": "Cu to 3 Al; H to 1 Al; O to 1 Al (×2); C to 1 Al"}}, "at_the_top": {"bonds_to_the_slab_Å": {"Cu1–Al(s)": [2.36, 2.6, 2.86], "H8–Al(s)": [1.72], "O22–Al(s)": [1.82], "C26–Al(s)": [2.21], "O27–Al(s)": [1.81]}, "own_bonds_Å": {"Cu1–C2": 2.08, "C2–C4": 1.41, "C4–C6": 1.4, "C6–C9": 1.51, "C9–C12": 1.52, "C12–C14": 1.34, "C14–C16": 1.5, "C2–C19": 1.51, "C16–C19": 1.54, "O22–C23": 1.34, "C23–C24": 1.36, "C24–C26": 1.48, "Cu1–O27": 2.16, "C26–O27": 1.44, "C26–C28": 1.53, "C28–F29": 1.36, "C28–F30": 1.36, "C28–F31": 1.37, "C23–C32": 1.52, "C32–F33": 1.35, "C32–F34": 1.37, "C32–F35": 1.36}, "bader_charge_e": -3.12, "bader_charges_e": {"Cu1": -0.2, "C2": -0.15, "C4": -0.03, "C6": -0.04, "C9": 0.06, "C12": -0.04, "C14": -0.04, "C16": 0.05, "C19": 0.06, "O22": -1.35, "C23": 0.59, "C24": -0.06, "C26": 0.03, "O27": -1.28, "C28": 1.68, "F29": -0.63, "F30": -0.64, "F31": -0.66, "C32": 1.71, "F33": -0.64, "F34": -0.62, "F35": -0.65}, "work_function_eV": {"the_layer_alone": 4.27, "with_it": 4.34}, "wavenumbers_cm-1": "576i 51 57 61 66 70 71 74 91 92 101 108 112 117 124 141 150 163 165 187 202 244 263 267 279 307 311 332 334 342 359 392 400 470 478 495 496 520 538 555 599 615 623 644 649 683 696 701 729 759 778 796 829 840 852 856 872 894 933 935 953 965 995 1010 1024 1029 1040 1070 1077 1109 1111 1130 1134 1138 1161 1193 1217 1235 1248 1257 1267 1302 1343 1354 1363 1382 1403 1421 1430 1473 1491 1592 1650 2894 2915 2976 2978 2988 3001 3017 3025 3042 3053 3100 3101", "to_the_nearest_spectators_Å": ["H7–H(l) 1.97", "H8–H(l) 2.16", "F35–H(l) 2.23"]}}, "notes": ["Cu(hfac)(cod)* is bound differently on the clean face (Cu to 1 Al; O to 1 Al; C to 1 Al; O to 2 Al), so the two faces' values are of unlike states.", "The two faces' tops are bound in unlike ways, so their difference includes a change of path.", "In RPBE the reactant lies above the free molecule at this structure, so barriers and rates from that state mean little there."], "doubts": ["Some of these results are doubtful; see the notes after them."], "notes_on_the_results": {"doubts": ["In rev-vdW-DF2 1 of 6 starts of Cu(hfac)(cod)* didn't stay as they were. The lowest of those became Cu(cod)* + hfac*, 0.21 eV below the given state, which may be short-lived.", "On PET-MAD 14 of 112 starts of Cu(hfac)(cod)* broke up, so it may split where it reaches the slab, as most of those starts put it in a ready hole in the layer. Its state is only the lowest that stayed whole.", "In rev-vdW-DF2 4 of 5 starts of Cu(hfac)(cod)* on the clean face didn't stay as they were. The lowest of those became Cu(cod)* + hfac*, 0.62 eV below the given state, which may be short-lived.", "On PET-MAD 19 of 112 starts of Cu(hfac)(cod)* on the clean face broke up, so it may split as it lands. Its state is only the lowest that stayed whole.", "The top, with the layer, moves an atom of the slab by about 0.82 Å, so it doesn't simply lie on the face as that was cut."]}, "run_times": ["a search for a fragment's layers with the learned potential PET-MAD (250 atoms): 13,438 s on 16 vCPUs (AMD EPYC).", "anneals by molecular dynamics, and relaxations with a learned potential, and not DFT (159 atoms): 118 s on one shared H100.", "relaxations with a learned potential, and not DFT (159 atoms): 2 s on one shared H100.", "rev-vdW-DF2 relaxation of a slab in our DFT code, 5 runs (159 atoms): 131 to 1,010 s each on 16 vCPUs (AMD EPYC, Intel Xeon).", "rev-vdW-DF2 single point on a slab in our DFT code, with a search for lower electronic states, 4 runs (159 to 194 atoms): 116 to 1,546 s each on 16 vCPUs (AMD EPYC, Intel Xeon).", "a search for a fragment's poses with the learned potential PET-MAD (145 atoms): 3,083 s on 16 vCPUs (AMD EPYC).", "a search for a step's saddles with the learned potential PET-MAD, 2 runs (145 to 194 atoms): 3,353 to 5,386 s each on 16 vCPUs (AMD EPYC).", "a search for a fragment's poses among spectators with the learned potential PET-MAD (194 atoms): 5,325 s on 16 vCPUs (Intel Xeon).", "rev-vdW-DF2 search for a saddle and its ends in our DFT code, with the learned potential PET-MAD choosing the steps (194 atoms): 1,396 s on 16 vCPUs (AMD EPYC).", "r²SCAN+rVV10 single point on a slab in our DFT code, with a search for lower electronic states, 2 runs (159 to 194 atoms): 239 to 289 s each on 16 vCPUs (AMD EPYC).", "optB88-vdW single point on a slab in our DFT code, with a search for lower electronic states, 2 runs (159 to 194 atoms): 87 to 95 s each on 16 vCPUs (AMD EPYC).", "RPBE single point on a slab in our DFT code, with a search for lower electronic states, 2 runs (159 to 194 atoms): 73 to 189 s each on 16 vCPUs (AMD EPYC, Intel Xeon).", "rev-vdW-DF2 force constants of an adsorbate by finite differences in our DFT code, 6 runs (194 atoms): 943 to 3,406 s each on 16 vCPUs (AMD EPYC, Intel Xeon)."]}